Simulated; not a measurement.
{"property": "binding of a point defect to a dislocation", "host": "GaSb", "host_structure": "zinc-blende", "dislocation": "30° Shockley partial", "burgers_vector": "1/6⟨112⟩, 2.50 Å long", "line": "⟨110⟩", "glide_plane": "{111}", "core": "Sb core", "form": "glide set, with its core atoms paired along the line", "defect": "Ga in place of Sb", "series": ["Substitutes for Sb, and its vacancy, at the 30° Shockley partial (Sb core) in GaSb, by defect", "Ga in place of Sb at the dislocations of GaSb, by dislocation"], "definition": "The defect's energy in the perfect crystal less that at its best place found at the core, each over the same cell without it, so that a positive value means attraction. The defect is defined by the atoms added and removed, and may take any shape. The main value has the Fermi level at the middle of each method's own gap, and on each side the charge that HSE06 makes stable there, among those found. The cores' own bands keep their filling.", "cell": "A periodic cell of 576 atoms, 17.3 Å long along the line, has two straight dislocations of opposite sign, joined by a ribbon of intrinsic stacking fault. Each lies 21 Å from the nearest other, and the cell was strained to cancel its mean stress, except along the line. The two cores are chemically unlike, and can carry opposite charges, which shifts each one's electrostatic potential. One dislocation takes the defect.", "method": "Plane-wave PAW DFT in our DFT code, at 0 K, with no vibrations or spin–orbit coupling. Every run has a cutoff of 330 eV (the middle of its fade, and below the program's default for many elements), with our DFT code's larger frozen core for Sb, and Gaussian smearing of 0.01 eV. r²SCAN relaxed the structures, at its own lattice. The values in HSE06 and a dielectric-dependent r²SCAN hybrid (6.4% exact exchange, which is 1/ε∞ in r²SCAN) are single points on those. Each supercell's energy follows our DFT code's search for lower electronic states, magnetic ones included. The reference is a perfect supercell of 576 atoms with the same length along the line. Forces are under 0.02 eV/Å, at the k-point (¼, ¼, ¼). Charged cells have Kumagai and Oba's correction, with r²SCAN's static permittivity (a mean of 16.8), and the two cells are aligned by the potential at the atoms farthest from the cores. A charge counts only where our own test finds its carriers bound to the defect, and not spread through the cell or along a core. A carrier that only a hybrid's own relaxation would trap is missed.", "search": "At the core the learned potential PET-MAD made 64 relaxations, from unlike sites and from random leaps. At each charge of the main search another learned potential relaxed 43 starts. DFT relaxed 14 structures: the lowest of those and some sites picked for their strain or bonding, and at other charges its own lowest and some with a bond opened, and some for their likeness to the crystal's best. The perfect crystal was searched likewise, with 5 in DFT.", "known_errors": "This kind of calculation missed its small check against measurements. In Si, r²SCAN binds neutral O 44% and neutral B 90% more strongly than measured, and neutral Au 53% more weakly, though measurements average over sites. A weaker check of sites, mostly against images of nitride alloys, passed with 9 of 10: in eight cases in GaN, AlN and diamond (four from one experiment) r²SCAN puts the solute on the observed side of the core, as its size alone would, and in GaN it picks the dislocation that gathers more Al, but not the one that gathers more Mg. Binding energies in other hosts, and the charge levels, are unchecked. In 15 repeats, a cell with 1.8 times the atoms changed r²SCAN's binding by 0.025 eV (3%) on average, and by up to 0.08 eV (20%) for a charged dopant in GaAs. In 5, a longer line changed it by 0.016 eV (1%) on average. In 29 random cases, two searches from different seeds, one twice as wide and neither with exchanges of atoms, gave main values within 0.05 eV in 25. For a vacancy and an interstitial in SiC they differed by 0.6 and 0.7 eV (19 and 66%). In 6 cases the energy at some charge differed by over 0.1 eV, so the other charges and the levels are less sure. On 67 bindings in 14 semiconductors, r²SCAN in VASP differed by 0.024 eV (2%) on average, and at most by 0.18 eV (43%), for Cu in InP. That leaves out five in which VASP ended in another spin state, and those in which it gave no value. In 58 tests of r²SCAN, PBEsol and RPBE on small cells, these settings gave forces within 0.5% of those at 600 eV with the default cores.", "doubts": ["A charged defect's binding here includes the electrostatic potential of a charged line, which depends on the distance to the other core, and in a real crystal on its screening.", "Some of these results are doubtful; see the notes after them."], "charge": {"at_the_core": -2, "in_the_perfect_crystal": -2}, "binding_energy_eV": {"r²SCAN": 0.66, "HSE06": 0.74, "dielectric-dependent r²SCAN hybrid": 0.7}, "agreement": "All find attraction. They span 0.08 eV, or 11% of their mean size.", "by_charge": {"0": {"r²SCAN at the core": "leaves holes in a band", "r²SCAN in the perfect crystal": "leaves holes in a band"}, "−1": {"r²SCAN at the core": "leaves holes in a band", "r²SCAN in the perfect crystal": "4 Ga at 2.43–2.45 Å, 0.9 μB"}, "−2": {"r²SCAN at the core": "3 Ga + 1 Sb at 2.39–2.86 Å, 0.0 μB", "r²SCAN in the perfect crystal": "4 Ga at 2.43 Å, 0.0 μB", "binding_eV": {"r²SCAN": 0.66, "HSE06": 0.74}}}, "charge_levels": {"about": "Transitions between the charges that count, in eV above the perfect crystal's valence edge, so with no shallow, hydrogen-like ones. HSE06 has only the charges that r²SCAN makes stable, or nearly so, in or near its gap, at the core or in the crystal. The core's are given only within the window in which the clean core stays neutral, as judged by the clean array's bands and by opening a bond to trap two carriers.", "r²SCAN": {"crystal's_gap": 0.42, "in_the_perfect_crystal": {"−1/−2": 0.11}, "window": [0.09, 0.36], "at_the_core": "none found", "binding_eV_with_the_Fermi_level_at_the_window's_ends": [0.64, 0.66]}, "HSE06": {"crystal's_gap": 0.78, "in_the_perfect_crystal": {"−1/−2": 0.17}, "window": [0.1, 0.65], "at_the_core": "none found", "binding_eV_with_the_Fermi_level_at_the_window's_ends": [0.67, 0.74]}}, "structures_in_r²SCAN": {"about": "Of the main states. Atoms are given in Å from the guest, with z along the line, and at the core y normal to {111}. The crystal's nearest neighbours are 2.66 Å apart. A Löwdin charge depends on its basis, and suits only a comparison of the two places.", "clean_core": {"period_ang": 8.67, "in_8.67_ang_of_line": {"rings_of_3_4_5_or_7_atoms": {"5": 3}, "atoms_without_their_four_usual_neighbours": {"Sb bonded to 3 Ga and 1 Sb": 2}}, "shortest_and_longest_bonds_ang": {"Ga–Sb": [2.61, 2.76], "Sb–Sb": [2.93, 2.93]}, "least_and_greatest_bond_angle_deg": [92, 123]}, "at_the_core": {"ang_from_the_core's_middle": 1.2, "side": "the extra half-plane's (compressed)", "clean_site's_Voronoi_volume_percent_over_the_crystal's": 8.0, "clean_site's_neighbours": {"Ga": 3, "Sb": 1}, "electron's_potential_energy_at_the_clean_site_over_the_far_atoms'_eV": -0.37, "nearest_atoms": "3 Ga + 1 Sb at 2.39–2.86 Å", "ang_off_its_site": 0.1, "host_atoms_that_moved_over_0.3_bonds": 0, "Lowdin_charge_e": -0.18, "moment_added_to_the_cell_muB": 0.0, "charge_correction_eV": 0.15, "atoms": ["Ga 0.00 0.00 0.00", "Ga -2.14 1.05 -0.13", "Ga 0.04 -2.38 -0.51", "Ga 2.04 1.01 -0.92", "Sb 0.04 0.01 2.86", "Sb 3.67 0.20 1.12", "Sb 1.31 -3.52 1.50", "Sb -3.61 0.24 1.93", "Sb -3.37 0.20 -2.40", "Ga 2.39 1.06 3.26", "Sb -1.89 3.72 0.25", "Sb -2.41 -3.40 -0.39", "Ga 0.06 -2.52 3.62", "Sb 2.04 3.67 -1.48", "Sb 1.23 -3.31 -2.76", "Ga 0.68 4.55 0.59", "Ga 3.71 -2.45 1.33", "Sb 3.49 0.22 -3.07", "Ga -2.12 1.08 4.01", "Ga -3.65 -2.43 1.78"]}, "in_the_perfect_crystal": {"nearest_atoms": "4 Ga at 2.43 Å", "ang_off_its_site": 0.0, "host_atoms_that_moved_over_0.3_bonds": 0, "Lowdin_charge_e": -0.26, "moment_added_to_the_cell_muB": 0.0, "charge_correction_eV": 0.15, "atoms": ["Ga 0.00 0.00 0.00", "Ga -1.14 0.81 1.98", "Ga -1.14 0.81 -1.98", "Ga 2.29 0.81 0.00", "Ga 0.00 -2.43 0.00", "Sb 2.50 3.49 0.00", "Sb -0.02 0.02 4.30", "Sb -0.02 0.02 -4.30", "Sb -2.46 -3.53 0.00", "Sb -3.71 0.02 -2.17", "Sb 1.23 -3.53 -2.13", "Sb 3.73 0.02 2.13", "Sb 3.73 0.02 -2.13", "Sb -1.25 3.49 2.17", "Sb -3.71 0.02 2.17", "Sb -1.25 3.49 -2.17", "Sb 1.23 -3.53 2.13"]}}, "notes_on_the_results": {"doubts": ["Our DFT code warned of gap_may_close in HSE06 and the dielectric-dependent r²SCAN hybrid."]}, "run_times": ["r²SCAN relaxation of the host alone in the dipole's cell, with a search for lower electronic states, in our DFT code (576 atoms): 65 s on one H100.", "a search of a defect's sites and shapes, with the learned potential PET-MAD, 2 runs (576 atoms): 177 to 220 s each on 16 vCPUs (AMD EPYC, Intel Xeon).", "r²SCAN relaxation of the defect in the dipole's cell, with a search for lower electronic states, in our DFT code, 14 runs (576 atoms): 58 to 157 s each on one H100.", "relaxations with a learned potential, and not DFT, 8 runs (576 atoms): 2 to 7 s each on one shared H100.", "HSE06 single point of the defect in the dipole's cell, with a search for lower electronic states, in our DFT code, 2 runs (576 atoms): 143 to 187 s each on one H100.", "HSE06 single point of the host alone in the dipole's cell, with a search for lower electronic states, in our DFT code (576 atoms): 136 s on one H100.", "r²SCAN relaxation of carriers that the clean core traps, in the dipole's cell, with a search for lower electronic states, in our DFT code, 2 runs (576 atoms): 65 to 72 s each on one H100.", "HSE06 single point of carriers that the clean core traps, in the dipole's cell, with a search for lower electronic states, in our DFT code (576 atoms): 144 s on one H100.", "dielectric-dependent r²SCAN hybrid single point of the defect in the dipole's cell, with a search for lower electronic states, in our DFT code (576 atoms): 178 s on one H100.", "dielectric-dependent r²SCAN hybrid single point of the host alone in the dipole's cell, with a search for lower electronic states, in our DFT code (576 atoms): 178 s on one H100.", "r²SCAN relaxation of the host alone in the perfect supercell, with a search for lower electronic states, in our DFT code (576 atoms): 57 s on one H100.", "r²SCAN relaxation of the defect in the perfect supercell, with a search for lower electronic states, in our DFT code, 5 runs (576 atoms): 62 to 100 s each on one H100.", "HSE06 single point of the defect in the perfect supercell, with a search for lower electronic states, in our DFT code, 2 runs (576 atoms): 131 to 175 s each on one H100.", "HSE06 single point of the host alone in the perfect supercell, with a search for lower electronic states, in our DFT code (576 atoms): 136 s on one H100.", "dielectric-dependent r²SCAN hybrid single point of the defect in the perfect supercell, with a search for lower electronic states, in our DFT code (576 atoms): 174 s on one H100.", "dielectric-dependent r²SCAN hybrid single point of the host alone in the perfect supercell, with a search for lower electronic states, in our DFT code (576 atoms): 161 s on one H100."]}